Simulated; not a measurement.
{"formula": "MgMnSi4O10", "space_group": "P4/ncc", "property": "magnetic ground state among collinear orders", "method": {"name": "r²SCAN+U (U = 1.7 eV on Mn)", "program": "dft", "known_error": "On oxides and halides with a U in our tests, it told rightly whether a magnet has a net moment or is an antiferromagnet in 158 of 184, missed measured ordered moments by 0.3 μB on average, and gave an order to 10 of 11 that really have none. Its competing phases and elements may have used any of our builds. Put on one zero, their energies agreed within 0.13 meV per atom in nine of ten, but about one magnetic run in fifty ended in another state."}, "notes": ["The moments are spins alone, and a site's is that within a sphere whose radius is about 0.4 of its atom's shortest bond.", "In our tests on oxides of divalent Mn or Ni, the gap in r²SCAN with a U was mostly too narrow, by up to 1.8 eV."], "caution": "Some of these results are doubtful; see the notes after them.", "structure": {"origin_choice": 2, "cell": {"a": 7.298, "c": 14.723}, "sites": [["Mg", "4b", 0.75, 0.25, 0], ["Mn", "4c", 0.25, 0.25, 0.0575], ["Si", "16g", 0.0117, 0.5935, 0.1446], ["O", "8f", 0.5618, 0.4382, 0.25], ["O", "16g", 0.0051, 0.1879, 0.8749], ["O", "16g", 0.0249, 0.6642, 0.4254]], "relaxed_in": "r²SCAN+U (U = 1.7 eV on Mn)", "starting_structure": "a calculated one from the Materials Project"}, "values": {"magnetic_order": "antiferromagnetic", "kind_of_order_is_decided_in_this_method": false, "net_moment_μB_per_formula_unit": 0.0, "site_moments_μB": {"Mn": [4.2, -4.2]}, "list_of_orders": [{"order": "the ground state's order (spins opposed in all of the Mn–Mn pairs at 5.43 Å and none at 7.36 Å)", "energy_meV_per_magnetic_atom": -0.2}, {"order": "spins opposed in all of the Mn–Mn pairs at 5.43 Å and all at 7.36 Å", "energy_meV_per_magnetic_atom": -0.2}, {"order": "spins opposed in all of the Mn–Mn pairs at 5.43 Å and half at 7.36 Å", "energy_meV_per_magnetic_atom": -0.2}, {"order": "spins opposed in half of the Mn–Mn pairs at 5.43 Å and half at 7.36 Å", "energy_meV_per_magnetic_atom": -0.1}, {"order": "parallel spins", "energy_meV_per_magnetic_atom": 0}]}, "ground_state": {"method": "r²SCAN+U", "program": "dft", "energy_above_hull_meV_per_atom": 70}, "notes_on_the_results": {"notes": ["By their coarse meshes of k-points, the list's energies can be several meV off.", "The lowest orders that were compared lie within 1 meV per magnetic atom of each other, so in this method the crystal would order only below about 10 K, if at all, unless other pairs of spins couple more strongly.", "The magnetic order is undecided, since the lowest states are too close to rank with confidence. One of them has a net moment of 2.5 μB per formula unit, and the values are for another. Spins are opposed in all of the Mn–Mn pairs at 5.43 Å and in none at 7.30 Å. The spins form alternating (100) layers, 3.6 Å apart.", "This is the lowest state found from 13 collinear starts. The list's distances and energies, per Mn, are from rougher runs with fewer k-points, on the structure relaxed from parallel spins. With the full k-points, and relaxed only where that promised a gain, this state lies 0.2 meV per Mn below parallel spins. Relaxing this order promised next to no gain, so its structure is the one to which the parallel start relaxed. The gap depends on the order: in r²SCAN+U and on the same k-points, another state, with a net moment of 2.5 μB per formula unit, has a gap that is 0.07 eV narrower. The list leaves out further states, from −0.1 up."]}}